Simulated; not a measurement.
{"formula": "HfZr2Sb3", "space_group": "Cmcm", "property": "orbital make-up of the electronic states", "method": {"name": "r²SCAN, with Löwdin's projections of the states", "program": "our DFT code", "known_error": "In our tests on 61 crystals, our DFT code and VASP agreed within 0.05 eV on a centre and 1 point on a share nine times in ten, but another choice of orbitals often changes a share by 10 to 60% of itself, and typically moves a centre by 0.1 eV, or by 0.3 for an early metal's d and 0.7 for a metal's p."}, "notes": ["Our DFT code projects the states on free atoms' orbitals, made orthogonal by Löwdin's method, and our own script averages over energy, so counts and shares are approximate.", "A shell's centre is the mean energy of the middle 80% of its filled states, over all its element's atoms, and its marks are the means around their 10% and 90% points. Its count includes its share of the bonds, so a formally empty shell has one too.", "Energies are from the Fermi level, and states are counted down to −17 eV. A shell may have gaps between its marks, so its centre is a mean and needn't be a level. Weight in a distant band can pull a mark far out, and the centre too.", "Densities of states are of both spins, and are converged to about 5%, except beside narrow peaks and in dips. Those at the Fermi level are averaged over about 0.1 eV, so beside a steep edge they take in its tail.", "The rest of the states lies in shells that aren't named, such as most elements' outer s, or in no orbital, as between the atoms. Most metals' empty p shells aren't projected on, so their neighbours' counts and shares take in part of that weight.", "These states are calculated without spin–orbit coupling, which would split Hf 5d and Sb 5p."], "caution": "The crystal's structure or ground state is in some doubt; see the notes after the results.", "structure": {"cell": {"a": 3.832, "b": 10.459, "c": 14.059}, "sites": [["Hf", "4c", 0, 0.1197, 0.25], ["Zr", "8f", 0, 0.4282, 0.1079], ["Sb", "4c", 0, 0.83, 0.25], ["Sb", "8f", 0, 0.1415, 0.0497]], "relaxed_in": "r²SCAN", "starting_structure": "a calculated one, made by putting other elements into a structure from the Materials Project or the Crystallography Open Database and relaxing it with the learned potential PET-OMat"}, "values": {"filled_shells": {"Hf 5d": {"electrons_per_atom": 3.1, "centre_eV": -1.92, "lower_mark_eV": -6.3, "upper_mark_eV": -0.3}, "Zr 4d": {"electrons_per_atom": 3.2, "centre_eV": -1.89, "lower_mark_eV": -6.2, "upper_mark_eV": -0.3}, "Sb 5s": {"electrons_per_atom": 1.5, "centre_eV": -9.63, "lower_mark_eV": -10.9, "upper_mark_eV": -6.2}, "Sb 5p": {"electrons_per_atom": 3.5, "centre_eV": -3.0, "lower_mark_eV": -5.3, "upper_mark_eV": -1.1}}, "states_at_the_fermi_level_per_eV_per_atom": 0.63, "mean_states_per_eV_per_atom_in_ranges_from_the_fermi_level": {"−1.5 to 0 eV": 0.74, "−0.3 to 0 eV": 0.71, "0 to 0.3 eV": 0.4, "0 to 1.5 eV": 0.4}, "shares_at_the_fermi_level_percent": {"Zr 4d": 53, "Hf 5d": 29, "Sb 5p": 13, "Sb 5s": 1, "the rest": 4}, "states_at_the_fermi_level_per_eV_per_atom_of_its_element": {"Hf 5d": 1.11, "Zr 4d": 1.0, "Sb 5s": 0.01, "Sb 5p": 0.16}}, "ground_state": {"method": "r²SCAN", "program": "our DFT code", "energy_above_hull_meV_per_atom": 0, "magnetic_order": "ferromagnetic", "kind_of_order_is_decided_in_this_method": false}, "notes_on_the_results": {"notes": ["Within 1.5 eV of the Fermi level the density of states, per eV and atom and averaged over about 0.1 eV, is highest (0.90) at −0.65 eV. Within 1.5 eV of the Fermi level it is lowest (0.14) at +0.60 eV.", "The remaining notes are on the crystal's structure and ground state.", "The magnetic order is undecided, since the lowest states are too close to rank with confidence. DFT often gives a metal weak moments that the real one lacks, so this one's may not be real."]}, "run_times": {"this_property": ["Our DFT code, r²SCAN single point with density of states, 3 runs (12 atoms, 1,620-point k-mesh for the density of states, spin-polarised): from 3.5 min (300 k-points) to 4.5 min (900 k-points) on 16 vCPUs (AMD EPYC), summing to 12 min."]}}